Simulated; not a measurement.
{"formula": "K2TiCl4F", "space_group": "P4/mmm", "property": "effective masses", "method": {"name": "r²SCAN+U+rVV10 without spin–orbit coupling or phonons, as the bare bands' conductivity masses, averaged over each edge's carriers at 300 K", "program": "The DFT code and BoltzTraP2 26.3.1"}, "notes": ["A carrier's mass is the harmonic mean over directions.", "The distance to the next band is the least at one k-point, among the states within 0.1 eV of the edge.", "The moments are held in their order, which a real crystal may have lost at 300 K. Another order, even of nearly the same energy, can halve or double a heavy mass.", "Values are capped at 50 mₑ. A heavier mass is only rough, and the interpolation's noise can make it far too light.", "These masses can depend strongly on the U, and with the same U two codes differed by a quarter in one of our tests. Real carriers in such a crystal may hop as small polarons, which are left out.", "The remaining notes are on the crystal's structure and ground state.", "In our tests on five chlorides and bromides, the gap in r²SCAN with a U was up to 1.5 eV too narrow. We have tested no fluoride, whose gap may be several eV too narrow.", "r²SCAN+U+rVV10 can choose the wrong magnetic order, or give one to a crystal that really has none.", "A U can give moments to a compound with one d electron that really has none, as it does the metal SrVO₃, and VO₂, whose ions really pair."], "caution": "Some of these results are doubtful; see the notes after them.", "structure": {"cell": {"a": 7.214, "c": 3.939}, "sites": [["K", "2e", 0, 0.5, 0.5], ["Ti", "1a", 0, 0, 0], ["Cl", "4j", 0.2382, 0.2382, 0], ["F", "1b", 0, 0, 0.5]], "relaxed_in": "r²SCAN+U+rVV10 (U = 1.4 eV on Ti)", "starting_structure": "a calculated one, made by putting other elements into a structure from the Materials Project or the Crystallography Open Database and relaxing it with the learned potential PET-OMat"}, "values": {"electron_mass_mₑ": 9.7, "electron_masses_by_direction_mₑ": {"in the ab plane": "over 50", "along c": 3.4}, "electron_density_of_states_mass_mₑ": 17, "effective_density_of_conduction_states_at_300_K_per_cm3": 1.8e+21, "distance_to_the_next_conduction_band_of_its_spin_eV": 0.0, "hole_mass_mₑ": 38, "hole_masses_by_direction_mₑ": {"in the ab plane": 32, "along c": "over 50"}, "hole_density_of_states_mass_mₑ": 15, "effective_density_of_valence_states_at_300_K_per_cm3": 1.5e+21, "distance_to_the_next_valence_band_of_its_spin_eV": 1.55}, "ground_state": {"method": "r²SCAN+U+rVV10", "program": "dft", "energy_above_hull_meV_per_atom": 0, "magnetic_order": "antiferromagnetic"}, "notes_on_the_results": {"notes": ["Electrons: 150 mₑ in the ab plane and 3.39 along c, with a harmonic mean of 9.73. Their density-of-states mass, with all bands and valleys, is 17.5 mₑ. At the edge's own wavevector, the next band of its spin lies 0.03 eV higher. Among the states within 0.1 eV of the edge, that vertical distance falls to zero.", "Holes: 31.8 mₑ in the ab plane and 66 along c, with a harmonic mean of 38.4. Their density-of-states mass, with all bands and valleys, is 15.0 mₑ. At the edge's own wavevector, the next band of its spin lies 1.55 eV lower. Among the states within 0.1 eV of the edge, that vertical distance is no smaller.", "The magnetic cell is twice as large as the crystal's primitive cell. That folds the bands, so the next band can be the same one, brought from another wavevector."], "on_the_method": {"known_error": "We have no test on magnets or on bands as narrow as its electrons' and holes', whose masses depend strongly on the functional and the U, and whose real carriers often hop as small polarons."}}, "run_times": {"this_property": ["r²SCAN+U+rVV10 single point with band energies, 4 runs (16 atoms, 96 k-points, spin-polarised): from 8 s (bands at 26 k-points) to 95 s (bands at 125 k-points) on 16 vCPUs, summing to 4.1 min.", "BoltzTraP2, band interpolation and Boltzmann transport (16 atoms, 6 bands, 115 irreducible k-points): 3 s on 4 vCPUs (AMD EPYC).", "Together these used 66 vCPU-minutes."]}}